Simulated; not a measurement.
{"formula": "CaCo2Si2N", "space_group": "I4/mmm", "property": "electric field gradients and quadrupole couplings", "method": {"name": "r²SCAN", "program": "dft", "known_error": "In our tests on 74 crystals, none a known magnet or with a U, 83 quadrupole couplings lay typically 10% from the measured ones, but small ones can be far off, and in four salts with nearly degenerate d orbitals Fe's Mössbauer splittings were mostly 1.6 to 3 times too large."}, "notes": ["The gradients are for atoms at rest. Vzz is the tensor's principal value of largest size. A coupling is the size of eQVzz/h, for the isotope's tabulated quadrupole moment Q (Stone, IAEA, INDC(NDS)-0833, 2021).", "The gradients are those of the magnetic state, whose order, uneven filling of the orbitals or slight distortion can give a site a gradient or an asymmetry that the structure's symmetry forbids. Where it makes a site's atoms differ, the largest is given. An NQR line leaves out the hyperfine field of that order, which would split it."], "caution": "Some of these results are doubtful; see the notes after them.", "values": {"sites": {"Ca": {"Vzz_1e21_V_per_m2": 0.49, "asymmetry": 0.0, "isotope": "43Ca", "quadrupole_coupling_size_MHz": 0.487, "highest_NQR_line_MHz": 0.104}, "Co": {"Vzz_1e21_V_per_m2": 0.92, "asymmetry": 0.0, "Vzz_axis": "along c", "isotope": "59Co", "quadrupole_coupling_size_MHz": 9.36, "highest_NQR_line_MHz": 2.01}, "Si": {"Vzz_1e21_V_per_m2": -0.79, "asymmetry": 0.0}, "N": {"Vzz_1e21_V_per_m2": 0.64, "asymmetry": 0.0, "isotope": "14N", "quadrupole_coupling_size_MHz": 0.315, "highest_NQR_line_MHz": 0.236}}}, "structure": {"cell": {"a": 3.711, "c": 11.766}, "sites": [["Ca", "2a", 0, 0, 0], ["Co", "4d", 0, 0.5, 0.25], ["Si", "4e", 0, 0, 0.3533], ["N", "2b", 0, 0, 0.5]], "relaxed_in": "r²SCAN", "starting_structure": "a calculated one, made by putting other elements into a structure from the Materials Project or the Crystallography Open Database and relaxing it with the learned potential PET-OMat"}, "ground_state": {"method": "r²SCAN", "program": "dft", "energy_above_hull_meV_per_atom": 61, "magnetic_order": "ferromagnetic", "kind_of_order_is_decided_in_this_method": false}, "notes_on_the_results": {"notes": ["By Löwdin's projections, Co's d orbitals hold 8.05 electrons, and dxy + dx²−y² − (dxz + dyz)/2 − dz² is −0.09, with z along the axis of Vzz. These counts move charge from anions to cations, so they compare only between sites with like neighbours, and to about 0.03 electron. A positive imbalance makes Vzz more positive, but uneven p orbitals, which aren't counted, often outweigh it.", "At Ca, Si and N, a coarser mesh of k-points may change the gradient by up to a quarter, or by 0.04 × 10²¹ V/m² where it is small.", "The remaining notes are on the crystal's structure and ground state.", "The magnetic order is undecided, since the lowest states are too close to rank with confidence. DFT often gives a metal weak moments that the real one lacks, so this one's may not be real."]}, "run_times": {"this_property": ["r²SCAN single point with electric field gradients, 2 runs (6 atoms, spin-polarised): 27 s (2,304 k-points) and 57 s (6,561 k-points) on 16 vCPUs (AMD EPYC).", "r²SCAN single point (6 atoms, 1,200 k-points, spin-polarised): 41 s on 4 vCPUs (AMD EPYC).", "Together these used 25 vCPU-minutes."]}}